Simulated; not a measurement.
{"formula": "SrSnS3", "space_group": "Pnma", "property": "point defect", "of": {"defect": "Mn on Sn's site"}, "method": {"name": "r²SCAN supercell at one k-point, searched from several starting structures in PBEsol, corrected for its size, and set against HSE06's band edges", "program": "VASP 6.6.1, with our DFT code for the band edges and the permittivity, and pydefect 0.10.1 for the correction", "known_error": "Twenty-nine levels of Ti to Cu, nearly all in tetrahedral semiconductors, were 0.2 eV from measured ones on average, but both in gaps of over 3.5 eV were 0.8 too high; formation energies were 0.5 eV off for Schottky and Frenkel pairs, nearly all in halides, and a like calculation of neutral oxygen vacancies was 0.8 eV off."}, "notes": ["Charges from +3 to −1 were calculated, in a supercell of 80 atoms whose images lie 11.4 Å apart. There, at one mean-value k-point, away from Γ, VASP relaxed 27 defect structures with PBEsol, and then, with r²SCAN, the best at each charge that the defect held. A relaxation stops, often at its first step in the second functional, once it is predicted to gain under 4 meV more in the first or 8 meV in the second, and that gain is counted. One that runs out of steps may have up to 50 meV left. The size correction (after Kumagai and Oba) uses a static permittivity of 14 to 20 by axis.", "Where Mn has a partly filled d or f shell, its levels are less sure, since r²SCAN misplaces such a shell.", "Only the nearest neighbours are listed, so longer bonds may be left out.", "The remaining notes are on the crystal's structure and ground state.", "The gap in r²SCAN is typically 20 to 30% too narrow, by our tests."], "caution": "Some of these results are doubtful; see the notes after them.", "structure": {"cell": {"a": 8.336, "b": 3.888, "c": 14.179}, "sites": [["Sr", "4c", 0.0754, 0.25, 0.1769], ["Sn", "4c", 0.3278, 0.25, 0.9422], ["S", "4c", 0.2039, 0.25, 0.785], ["S", "4c", 0.3472, 0.25, 0.5047], ["S", "4c", 0.4737, 0.25, 0.1043]], "relaxed_in": "r²SCAN", "starting_structure": "a calculated one from the Materials Project"}, "values": {"host_band_gap_eV": 1.61, "stable_charges": [0, -1], "further_charges_may_be_stable": true, "transition_levels": [{"charges": "0/-1", "above_valence_band_eV": 1.04, "below_conduction_band_eV": 0.57}], "formation_energy_with_fermi_level_at_valence_band_top_eV": {"0": 0.62, "-1": 1.66}, "formation_energy_with_fermi_level_in_mid_gap_eV": 0.62, "growth_for_these_energies": {"favours_the_defect": "most", "chemical_potentials_from_elements_at_0_K_eV": {"Mn": -2.08, "Sn": -1.16}, "in_equilibrium_with": ["solid SnS₂ from the Materials Project", "solid Sr₂SnS₄ (structure by analogy)", "solid MnS from the Materials Project", "solid Sr₂SnS₅ (structure by analogy)"]}, "unpaired_electrons": {"0": 3, "-1": 4}, "capture_of_a_carrier": {"charge_before": -1, "captures": "hole", "zero_phonon_line_eV": 1.04, "relaxation_energy_eV": null, "mean_phonon_energy_meV": null, "huang_rhys_factor": null, "classical_barrier_to_nonradiative_capture_eV": null, "emission_peak_if_radiative_eV": null, "emission_width_at_300_K_eV": null}}, "ground_state": {"method": "r²SCAN", "program": "our DFT code", "energy_above_hull_meV_per_atom": 4, "magnetic_order": "none"}, "notes_on_the_results": {"notes": ["Aligned by the mean electrostatic potential, HSE06's valence-band top lies 0.36 eV below r²SCAN's, and its conduction-band bottom 0.12 eV above r²SCAN's, whose gap is 1.12 eV with the supercell's settings. These values leave out spin–orbit coupling, which hardly changes the ground state's gap. Unless it is said below, a deep level stays put while those edges move, so its depth changes by that edge's shift.", "At a charge of +1, with two unpaired electrons and 74% of the atoms' spin on one Mn, it has 6 S at 2.32 to 2.45 Å, where Sn had 6 S at 2.46 to 2.64 Å. At a charge of 0, with three unpaired electrons and 86% of the atoms' spin on one Mn, it has 6 S at 2.33 to 2.47 Å, where Sn had 6 S at 2.46 to 2.64 Å. At a charge of −1, with four unpaired electrons and 95% of the atoms' spin on one Mn, it has 6 S at 2.31 to 2.60 Å, where Sn had 6 S at 2.46 to 2.64 Å.", "These energies put the crystal 4 meV per atom above its competing phases of other formulas, which is within the functional's error, so it is taken as level with them, which narrows the chemical potentials' range or fixes them.", "At a charge of −1 the defect can capture a hole from the valence-band top, which frees 1.04 eV. The energy that the atoms then give to phonons is uncertain, since before they move the captured carrier may lie partly in a band, so it isn't given, and nor is what follows from it. Any error in HSE06's gap passes into these energies. Transitions within Mn's own d or f shells weren't calculated.", "The energy at a charge of +1 turns on whether one of its orbitals shifts with a band edge from r²SCAN to HSE06, so neither that nor its levels are settled. Whether a charge more positive than 0 is stable isn't known, since that turns on an energy that this method can't give.", "These numbers aren't settled, and are only for information. With the Fermi level at the valence-band top, the formation energy came out at 2.67 eV at a charge of +3 and 0.32 eV at +1. Counted from the valence-band top, the runs put the level (+1/0) at 0.29 eV.", "Elemental Mn is taken as antiferromagnetic, body-centred cubic δ-Mn. That came out below α-Mn, the real form at room temperature, in the collinear magnetic orders that we calculated."]}, "run_times": {"this_property": ["Our DFT code, r²SCAN single point (20 atoms, 24 k-points): 17 s on 4 vCPUs (AMD EPYC).", "Our DFT code, HSE06 single point with band energies (20 atoms, 32 k-points, bands at 4 k-points): 2.6 min on 32 vCPUs (AMD EPYC).", "Our DFT code, r²SCAN single point with band energies (20 atoms, 42 k-points, bands at 4 k-points): 23 s on 4 vCPUs (AMD EPYC).", "Our DFT code, r²SCAN DFPT Γ-point phonons, permittivity and Born charges with their ground state (20 atoms, 60 k-points, further k-points of its own for the field's response): 1.7 min on 16 vCPUs (AMD EPYC).", "pydefect, finite-size charge corrections, 30 runs: 2 to 3 s each on 4 vCPUs, summing to 69 s.", "Its runs, timed or not, include those on the perfect crystal, and any on an element, but not those behind its hull of competing phases."]}}